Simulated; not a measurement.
{"series": "Knocking the modifier's own atom off bare Al(100), along the normal (16 in the cell, or 12.6 per nm²)", "what_changes": "the modifier, and with it the site", "about": "These values are gathered from the members' own records, and the series may have further members that aren't given here. A pair of members is compared in the methods that have both. The methods disagree on it if two put it in opposite orders, each by more than any stated margin, and it's otherwise too close to tell if one is within that margin. Signs are counted likewise. A percentage is null where the mean size is within the margin. Agreement between methods doesn't show that they're right.", "quantities": [{"quantity": "the least kick that takes it off, in eV", "methods_and_checks": ["Molecular dynamics in r²SCAN in VASP, on few k-points, with each threshold found to within 3%. Where surfaces are compared, each has one site, chosen for its few bonds to the host, and beside a foreign atom if any is. It needn't be the easiest site. A group's atoms all get the same velocity, and the threshold for a recoil of just one of them could be quite different. A sample was searched again in other functionals. Three thresholds in r²SCAN were checked against electron-beam damage. A threshold's largest part is the energy to free an atom, which was checked by 24 elements' cohesive energies, without zero-point or spin–orbit terms. In r²SCAN those are a mean of 0.36 eV (6%) off, and the differences between elements 0.51 eV (25%), of which 94% have the right sign. The three thresholds meet the marks that were set beforehand, but those differences miss theirs, of 20%, so a comparison between elemental solids is rough."], "members": [{"member": "added Cl: Cl from atom 82, with 1 bond to Al", "r²SCAN": 6.67}, {"member": "added F: F from atom 46, with 2 bonds to Al", "note": "Its own record lists doubts.", "r²SCAN": 9.4}]}, {"quantity": "the frozen removal energy, in eV", "methods_and_checks": ["In VASP, on few k-points. The energy to take the kicked atoms far away with every atom frozen, theirs and the slab's, as single points on the r²SCAN structure. The slab and the free atoms are each neutral, and each the lowest that a few starting spins led to. The other methods start from r²SCAN's electronic states, and only rVV10 has long-range dispersion. Nothing relaxes, so it's more than a desorption energy. It can't be measured."], "members": [{"member": "added Cl: Cl from atom 82, with 1 bond to Al", "r²SCAN": 4.95, "r²SCAN+rVV10": 5.04, "PBEsol": 5.06, "RPBE": 4.57}, {"member": "added F: F from atom 46, with 2 bonds to Al", "note": "Its own record lists doubts.", "r²SCAN": 7.95, "r²SCAN+rVV10": 8.0, "PBEsol": 8.05, "RPBE": 7.35}], "agreement": {"margin": 0.1, "all methods": {"on_each_member's_sign": {"agree": 2, "disagree": 0}, "on_each_pair's_order": {"agree": 1, "disagree": 0}}, "r²SCAN+rVV10 against r²SCAN": {"on_each_member's_sign": {"agree": 2, "disagree": 0}, "on_each_pair's_order": {"agree": 1, "disagree": 0}, "mean_difference": 0.07, "mean_absolute_difference_as_percent_of_the_mean_size": 1.1, "mean_absolute_difference_in_changes_between_members_as_percent_of_their_mean_size": 1.3}, "PBEsol against r²SCAN": {"on_each_member's_sign": {"agree": 2, "disagree": 0}, "on_each_pair's_order": {"agree": 1, "disagree": 0}, "mean_difference": 0.105, "mean_absolute_difference_as_percent_of_the_mean_size": 1.6, "mean_absolute_difference_in_changes_between_members_as_percent_of_their_mean_size": 0.3}, "RPBE against r²SCAN": {"on_each_member's_sign": {"agree": 2, "disagree": 0}, "on_each_pair's_order": {"agree": 1, "disagree": 0}, "mean_difference": -0.49, "mean_absolute_difference_as_percent_of_the_mean_size": 7.6, "mean_absolute_difference_in_changes_between_members_as_percent_of_their_mean_size": 7.3}}}]}